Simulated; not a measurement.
{"formula": "Sr6Mg7", "space_group": "R-3m", "property": "orbital make-up of the electronic states", "method": {"name": "r²SCAN, with Löwdin's projections of the states", "program": "our DFT code", "known_error": "In our tests on 61 crystals, our DFT code and VASP agreed within 0.05 eV on a centre and 1 point on a share nine times in ten, but another choice of orbitals often changes a share by 10 to 60% of itself, and typically moves a centre by 0.1 eV, or by 0.3 for an early metal's d and 0.7 for a metal's p."}, "notes": ["Our DFT code projects the states on free atoms' orbitals, made orthogonal by Löwdin's method, and our own script averages over energy, so counts and shares are approximate.", "Densities of states are of both spins, and are converged to about 5%, except beside narrow peaks and in dips. Those at the Fermi level are averaged over about 0.1 eV, so beside a steep edge they take in its tail.", "The empty d shell of Sr is projected on for the shares, and not for the counts.", "The d shell of Sr is wide enough to take in part of the neighbours' states, so its weight at the Fermi level can be too high."], "caution": "Some of these results are doubtful; see the notes after them.", "structure": {"cell": {"a": 6.622, "c": 36.831}, "sites": [["Sr", "6c", 0, 0, 0.1688], ["Sr", "6c", 0, 0, 0.3464], ["Sr", "6c", 0, 0, 0.447], ["Mg", "3a", 0, 0, 0], ["Mg", "18h", 0.1654, 0.8346, 0.9282]], "relaxed_in": "r²SCAN", "starting_structure": "a calculated one from the Alexandria database"}, "values": {"states_at_the_fermi_level_per_eV_per_atom": 0.84, "mean_states_per_eV_per_atom_in_ranges_from_the_fermi_level": {"−1.5 to 0 eV": 0.6, "−0.3 to 0 eV": 0.76, "0 to 0.3 eV": 1.1, "0 to 1.5 eV": 0.9}, "shares_at_the_fermi_level_percent": {"Sr 4d": 59, "the rest": 41}, "states_at_the_fermi_level_per_eV_per_atom_of_its_element": {"Sr 4d": 1.08}}, "ground_state": {"method": "r²SCAN", "program": "our DFT code", "energy_above_hull_meV_per_atom": 57, "magnetic_order": "none"}, "notes_on_the_results": {"notes": ["This analysis names no shell of its elements.", "Within 1.5 eV of the Fermi level the density of states, per eV and atom and averaged over about 0.1 eV, is highest (1.14) at +0.20 eV. Within 1.5 eV of the Fermi level it is lowest (0.46) at −1.25 eV.", "The rest of the states lies in shells that aren't named, such as most elements' outer s, or in no orbital, as between the atoms. At the Fermi level it is so large that the named shells are a poor description. Most metals' empty p shells aren't projected on, so their neighbours' counts and shares take in part of that weight."]}, "run_times": {"this_property": ["Our DFT code, r²SCAN single point with density of states (13 atoms, 7×7×7 k-mesh, 12×12×12 k-mesh for the density of states): 48 s on 16 vCPUs (AMD EPYC)."]}}